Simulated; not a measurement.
{"formula": "Sn(SO4)2", "space_group": "P2_1/c", "property": "relaxed structure and formation energy", "method": {"name": "r²SCAN", "program": "dft", "known_error": "On oxides and halides in our tests, it missed measured formation enthalpies by 0.07 eV per atom and volumes by 1% on average. Its competing phases and elements may have used any of our builds. Put on one zero, their energies agreed within 0.13 meV per atom in nine of ten, but about one magnetic run in fifty ended in another state."}, "notes": ["A learned potential took the relaxation's first steps, and DFT finished it. No distortion of lower symmetry was looked for, except any that an order of spins or orbitals brings, so the crystal may be unstable against one.", "The values with spin–orbit coupling rest on a further run, with no atom moved. All the others leave it out.", "The hull is built from a list of measured and predicted phases of these elements, in the same method. Most of those were relaxed by a learned potential and then loosely by DFT, which in a few left the potential's cell as it was.", "A label such as Sn1 counts that element's sites, in the structure's order.", "The formation energy is relative to grey Sn, orthorhombic S₈ and O₂ molecules.", "The gap in r²SCAN is typically 20 to 30% too narrow, by our tests."], "structure": {"cell": {"a": 5.067, "b": 10.72, "c": 10.722, "beta": 92.04}, "sites": [["Sn", "2a", 0, 0, 0], ["Sn", "2d", 0.5, 0, 0.5], ["S", "4e", 0.0117, 0.1883, 0.4685], ["S", "4e", 0.4847, 0.0398, 0.8031], ["O", "4e", 0.0023, 0.6772, 0.163], ["O", "4e", 0.0626, 0.6867, 0.4813], ["O", "4e", 0.1665, 0.6007, 0.9633], ["O", "4e", 0.204, 0.0237, 0.8422], ["O", "4e", 0.2839, 0.161, 0.5245], ["O", "4e", 0.3442, 0.0305, 0.103], ["O", "4e", 0.4442, 0.6668, 0.7107], ["O", "4e", 0.4972, 0.5365, 0.1864]], "relaxed_in": "r²SCAN", "before_relaxation": {"source": "a calculated one from the Open Quantum Materials Database", "space_group": "P2_1/c", "cell": {"a": 5.005, "b": 10.576, "c": 10.595, "beta": 92.28}, "sites": [["Sn", "2a", 0, 0, 0], ["Sn", "2d", 0.5, 0, 0.5], ["S", "4e", 0.0124, 0.1892, 0.4739], ["S", "4e", 0.4828, 0.0386, 0.8011], ["O", "4e", 0.0027, 0.679, 0.1599], ["O", "4e", 0.0809, 0.6869, 0.473], ["O", "4e", 0.1548, 0.5957, 0.955], ["O", "4e", 0.1933, 0.0332, 0.837], ["O", "4e", 0.2931, 0.1688, 0.5297], ["O", "4e", 0.3564, 0.0355, 0.1004], ["O", "4e", 0.4289, 0.6649, 0.7169], ["O", "4e", 0.4904, 0.5458, 0.1865]]}}, "values": {"formation_energy_eV_per_atom": -1.449, "energy_above_hull_meV_per_atom": 0, "cohesive_energy_eV_per_atom": 4.35, "band_gap_eV": 3.74, "gap_is_direct": false, "least_direct_gap_eV": 3.8, "density_g_per_cm3": 3.55, "volume_Å3_per_atom": 13.23, "magnetic_order": "none", "formation_energy_with_spin_orbit_eV_per_atom": -1.447, "band_gap_with_spin_orbit_eV": 3.75, "least_direct_gap_with_spin_orbit_eV": 3.8, "dimensions_of_bonding": 3, "is_polar": false, "nearest_neighbours_Å": {"S–O": 1.41, "Sn–O": 2.03}, "neighbours": {"Sn1 and Sn2": "6 O at 2.03 to 2.07 Å [SnO₆ octahedron, angles 86 to 94°]", "S1 and S2": "4 O at 1.41 to 1.51 Å", "O1 and O7": "1 S at 1.41 to 1.42 Å", "O2, O3, O4, O5, O6 and O8": "1 S at 1.50 to 1.51 Å and 1 Sn at 2.03 to 2.07 Å (S–O–Sn 126 to 143°)"}, "lowest_mixture_of_other_formulas": [{"formula": "SnO(SO4)", "space_group": "C2/c", "share_of_atoms": 0.636, "formation_energy_eV_per_atom": -1.515, "structure_is_from": "Alexandria"}, {"formula": "SO3", "space_group": "P2_1/c", "share_of_atoms": 0.364, "formation_energy_eV_per_atom": -1.117, "structure_is_from": "the Materials Project"}], "energy_above_that_mixture_meV_per_atom": -78}, "measured": ["Measured on Sn(SO4)2 (phase not stated): formation enthalpy -393.4 kcal/mol (single crystal, 298 K).", "Measured on Sn(SO4)2 (phase not stated): formation enthalpy -389.4 kcal/mol (298 K)."], "notes_on_the_results": {"notes": ["Through its 6 O, each Sn shares corners with 6 S. Through its 4 O, each S shares corners with 3 Sn.", "Another structure of this formula, one from the Materials Project in space group Pbca, lies 1 meV per atom below the crystal, which counts as a tie, and its volume is about 3% smaller.", "No moments survive from a start with parallel spins.", "The band gap is indirect, from a point near k = (0.43, 0.17, 0.17) to Γ. The least direct gap lies at Γ. Here k is in the reciprocal axes of the conventional cell."]}, "run_times": {"relaxation_and_ground_state": ["The learned potential PET-MAD, first guess at the structure, which DFT may not use (44 atoms): 31 s on 4 vCPUs (AMD EPYC).", "r²SCAN single point, 2 runs (44 atoms): 15 s (20 k-points, spin-polarised) and 17 s (72 k-points) on 16 vCPUs (AMD EPYC).", "r²SCAN single point (44 atoms, 12 k-points): 25 s on 4 vCPUs (AMD EPYC).", "r²SCAN relaxation (44 atoms, 20 k-points, 8 steps): 19 s on 16 vCPUs (AMD EPYC).", "r²SCAN single point with band energies, 2 runs (44 atoms, 20 k-points): 11 s (bands at 20 k-points) and 31 s (bands at 69 k-points) on 16 vCPUs (AMD EPYC).", "r²SCAN+SOC single point with band energies (44 atoms, 12 k-points, bands at 16 k-points): 41 s on 16 vCPUs (AMD EPYC).", "Together these used 39 vCPU-minutes."]}}